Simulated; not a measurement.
{"formula": "TiNbMoCo", "space_group": "F-43m", "property": "relaxed structure and formation energy", "method": {"name": "r²SCAN", "program": "dft", "known_error": "On magnetic metals in our tests, it missed measured formation enthalpies by 0.08 eV per atom and volumes by 2% on average. Its competing phases and elements may have used any of our builds. Put on one zero, their energies agreed within 0.13 meV per atom in nine of ten, but about one magnetic run in fifty ended in another state."}, "notes": ["A learned potential took the relaxation's first steps, and DFT finished it. No distortion of lower symmetry was looked for, except any that an order of spins or orbitals brings, so the crystal may be unstable against one.", "The hull is built from a list of measured and predicted phases of these elements, in the same method. Most of those were relaxed by a learned potential and then loosely by DFT, which in a few left the potential's cell as it was.", "In our tests the cohesive energies of 22 transition metals missed by 0.4 eV per atom on average, and a compound carries its elements' errors in proportion.", "The states at the Fermi level are averaged over about 0.1 eV.", "Our list of phases has no other structure of this formula, so none was compared.", "r²SCAN puts the magnetic metals Cr, Fe and Co too low in energy beside many of their compounds, so one that has been made can seem unstable, most of all where that element is among its competing phases. In our tests, the formation energies of CoSb, Co₂P, Zr₂Co, HfCo₂, FeGe, FeSi and Cr₃Si lay about 0.1 to 0.2 eV per atom above measured ones, but those of Pt's alloys with Cr or Fe (CrPt₃, FePt, FePt₃ and Fe₃Pt) lay about as far below.", "r²SCAN can give a metal moments that are too large, or that the real one lacks, and can choose the wrong order."], "structure": {"cell": {"a": 6.215}, "sites": [["Ti", "4a", 0, 0, 0], ["Nb", "4b", 0.5, 0.5, 0.5], ["Mo", "4c", 0.25, 0.25, 0.25], ["Co", "4d", 0.75, 0.75, 0.75]], "relaxed_in": "r²SCAN", "before_relaxation": {"source": "a calculated one from the Alexandria database", "space_group": "F-43m", "cell": {"a": 6.229}, "sites": [["Ti", "4a", 0, 0, 0], ["Nb", "4b", 0.5, 0.5, 0.5], ["Mo", "4c", 0.25, 0.25, 0.25], ["Co", "4d", 0.75, 0.75, 0.75]]}}, "values": {"formation_energy_eV_per_atom": -0.162, "energy_above_hull_meV_per_atom": 107, "cohesive_energy_eV_per_atom": 5.53, "band_gap_eV": 0.0, "states_at_fermi_level_per_eV_per_atom": 0.42, "unenhanced_sommerfeld_coefficient_mJ_per_K2_per_mol_of_atoms": 0.99, "density_g_per_cm3": 8.18, "volume_Å3_per_atom": 15.0, "magnetic_order": "antiferromagnetic", "kind_of_order_is_decided_in_this_method": true, "net_moment_μB_per_formula_unit": 0.0, "dimensions_of_bonding": 3, "is_polar": false, "nearest_neighbours_Å": {"Nb–Mo": 2.69, "Ti–Co": 2.69, "Ti–Mo": 2.69}, "neighbours": {"Ti": "4 Mo at 2.69 Å, 4 Co at 2.69 Å and 6 Nb at 3.11 Å", "Nb": "4 Mo at 2.69 Å, 4 Co at 2.69 Å and 6 Ti at 3.11 Å", "Mo": "4 Ti at 2.69 Å, 4 Nb at 2.69 Å and 6 Co at 3.11 Å", "Co": "4 Ti at 2.69 Å, 4 Nb at 2.69 Å and 6 Mo at 3.11 Å"}, "lowest_mixture_of_other_formulas": [{"formula": "TiCo", "space_group": "Pm-3m", "share_of_atoms": 0.5, "formation_energy_eV_per_atom": -0.408, "structure_is_from": "the Materials Project"}, {"formula": "NbMo", "space_group": "Pm-3m", "share_of_atoms": 0.5, "formation_energy_eV_per_atom": -0.13, "structure_is_from": "OQMD"}], "energy_above_that_mixture_meV_per_atom": 107}, "notes_on_the_results": {"notes": ["The formation energy is relative to ω-Ti (lower in r²SCAN than its usual form), bcc Nb, bcc Mo and ferromagnetic fcc Co (lower in r²SCAN than its usual form)."]}, "run_times": {"relaxation_and_ground_state": ["The learned potential PET-OMat, first guess at the structure, which DFT may not use (4 atoms): 16 s on 4 vCPUs (AMD EPYC).", "r²SCAN single point, 7 runs: from 3 s (4 atoms, 9×9×9 k-mesh, light settings) to 69 s (8 atoms, 720 k-points, spin-polarised) on 4 vCPUs, summing to 2.4 min.", "r²SCAN single point (16 atoms, 256 k-points, spin-polarised, light settings): 16 s on 16 vCPUs (AMD EPYC).", "r²SCAN relaxation (4 atoms, 9×9×9 k-mesh, spin-polarised, 5 steps): 10 s on 4 vCPUs (AMD EPYC).", "r²SCAN relaxation (4 atoms, 15×15×15 k-mesh, spin-polarised, 4 steps): 8 s on 16 vCPUs (AMD EPYC).", "r²SCAN single point with band energies (8 atoms, 720 k-points, bands at 186 k-points, spin-polarised): 14 s on 16 vCPUs (AMD EPYC).", "Together these used 21 vCPU-minutes."]}}